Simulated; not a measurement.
{"formula": "Y4C7", "space_group": "P2_1/c", "property": "shifts of the vibrations at Γ with pressure", "method": {"name": "harmonic modes at Γ, from force constants by perturbation theory in r²SCAN, in cells with 2% less and more volume, with the shape and atoms relaxed", "program": "The DFT code, with our own scripts for the modes and their slopes", "known_error": "In our only test on a metal, Sb, the slope was nearly twice the measured one, while in 14 insulators without moments, half of 62 measured slopes, all under 10 cm⁻¹ per GPa, were met within 0.4."}, "notes": ["A Grüneisen parameter is −d ln ν/d ln V, and a slope is that times the frequency over the bulk modulus, both at zero pressure and 0 K.", "In our tests, two codes' Grüneisen parameters differed by up to 0.15 for lines above 170 cm⁻¹, and mostly by up to 0.4 for those from 90 to 150, and none under 90 was compared. For a line near 90 cm⁻¹ that pressure softens fast, they were −5.9 and −4.4.", "In our tests on 20 non-magnetic metals in r²SCAN, 1.5 times the k-points along each axis changed the highest line's Grüneisen parameter by 3% or less in 18, and by 10 and 14% in the other two.", "The cell's angles change too, so the axes' changes needn't add up to the volume's.", "The k-points can move a metal's low modes far: in our tests a denser mesh raised one by half in one metal, and made a large imaginary one real in another."], "caution": "Some of these results are doubtful; see the notes after them.", "structure": {"cell": {"a": 3.712, "b": 13.71, "c": 6.471, "beta": 104.61}, "sites": [["Y", "4e", 0.0542, 0.1632, 0.1605], ["Y", "4e", 0.3675, 0.0553, 0.7397], ["C", "2a", 0, 0, 0], ["C", "4e", 0.2667, 0.6049, 0.0495], ["C", "4e", 0.3805, 0.6964, 0.0472], ["C", "4e", 0.4674, 0.2162, 0.9237]], "relaxed_in": "r²SCAN", "starting_structure": "a calculated one from the Materials Project"}, "values": {"highest_mode_slope_cm-1_per_GPa": 4.9, "highest_mode_gruneisen_parameter": 0.32, "least_gruneisen_parameter_of_modes_from_50_cm-1": -0.4, "modes": [{"frequency_cm-1": 55, "symmetry": "Au", "allowed_in": "infrared", "gruneisen_parameter": -0.4, "slope_cm-1_per_GPa": -0.2, "kinetic_energy_and_motion": "Y 91%"}, {"frequency_cm-1": 82, "symmetry": "Au", "allowed_in": "infrared", "gruneisen_parameter": 2.0, "slope_cm-1_per_GPa": 1.4, "kinetic_energy_and_motion": "Y 96%"}, {"frequency_cm-1": 86, "symmetry": "Ag", "allowed_in": "Raman", "gruneisen_parameter": 0.6, "slope_cm-1_per_GPa": 0.4, "kinetic_energy_and_motion": "Y 84%, C 16%"}, {"frequency_cm-1": 102, "symmetry": "Ag", "allowed_in": "Raman", "gruneisen_parameter": 0.7, "slope_cm-1_per_GPa": 0.6, "kinetic_energy_and_motion": "Y 85%, C 15%"}, {"frequency_cm-1": 106, "symmetry": "Bu", "allowed_in": "infrared", "gruneisen_parameter": 2.0, "slope_cm-1_per_GPa": 1.8, "kinetic_energy_and_motion": "Y 94%"}, {"frequency_cm-1": 116, "symmetry": "Ag", "allowed_in": "Raman", "gruneisen_parameter": 2.3, "slope_cm-1_per_GPa": 2.2, "kinetic_energy_and_motion": "Y 99%"}, {"frequency_cm-1": 117, "symmetry": "Bg", "allowed_in": "Raman", "gruneisen_parameter": 2.6, "slope_cm-1_per_GPa": 2.6, "kinetic_energy_and_motion": "Y 99%"}, {"frequency_cm-1": 123, "symmetry": "Bg", "allowed_in": "Raman", "gruneisen_parameter": 1.0, "slope_cm-1_per_GPa": 1.0, "kinetic_energy_and_motion": "Y 96%"}, {"frequency_cm-1": 131, "symmetry": "Bu", "allowed_in": "infrared", "gruneisen_parameter": 2.7, "slope_cm-1_per_GPa": 3.0, "kinetic_energy_and_motion": "Y 85%"}, {"frequency_cm-1": 138, "symmetry": "Ag", "allowed_in": "Raman", "gruneisen_parameter": 1.8, "slope_cm-1_per_GPa": 2.0, "kinetic_energy_and_motion": "Y 96%"}, {"frequency_cm-1": 138, "symmetry": "Au", "allowed_in": "infrared", "gruneisen_parameter": 1.8, "slope_cm-1_per_GPa": 2.1, "kinetic_energy_and_motion": "Y 85%, C 15%"}, {"frequency_cm-1": 139, "symmetry": "Bg", "allowed_in": "Raman", "gruneisen_parameter": 1.4, "slope_cm-1_per_GPa": 1.6, "kinetic_energy_and_motion": "Y 98%"}, {"frequency_cm-1": 152, "symmetry": "Bu", "allowed_in": "infrared", "gruneisen_parameter": 1.6, "slope_cm-1_per_GPa": 2.0, "kinetic_energy_and_motion": "Y 92%"}, {"frequency_cm-1": 167, "symmetry": "Au", "allowed_in": "infrared", "gruneisen_parameter": 1.4, "slope_cm-1_per_GPa": 1.9, "kinetic_energy_and_motion": "Y 73%, C 27%"}, {"frequency_cm-1": 172, "symmetry": "Bg", "allowed_in": "Raman", "gruneisen_parameter": 1.66, "slope_cm-1_per_GPa": 2.4, "kinetic_energy_and_motion": "Y 98%"}, {"frequency_cm-1": 181, "symmetry": "Ag", "allowed_in": "Raman", "gruneisen_parameter": 1.26, "slope_cm-1_per_GPa": 1.9, "kinetic_energy_and_motion": "Y 88%"}, {"frequency_cm-1": 184, "symmetry": "Bu", "allowed_in": "infrared", "gruneisen_parameter": 1.52, "slope_cm-1_per_GPa": 2.3, "kinetic_energy_and_motion": "Y 94%"}, {"frequency_cm-1": 188, "symmetry": "Bg", "allowed_in": "Raman", "gruneisen_parameter": 0.89, "slope_cm-1_per_GPa": 1.4, "kinetic_energy_and_motion": "Y 94%"}, {"frequency_cm-1": 190, "symmetry": "Au", "allowed_in": "infrared", "gruneisen_parameter": 2.26, "slope_cm-1_per_GPa": 3.6, "kinetic_energy_and_motion": "Y 66%, C 34%"}, {"frequency_cm-1": 219, "symmetry": "Ag", "allowed_in": "Raman", "gruneisen_parameter": 1.55, "slope_cm-1_per_GPa": 2.8, "kinetic_energy_and_motion": "Y 92%"}, {"frequency_cm-1": 229, "symmetry": "Bu", "allowed_in": "infrared", "gruneisen_parameter": 1.77, "slope_cm-1_per_GPa": 3.4, "kinetic_energy_and_motion": "C 72%, Y 28%; stretches Y–C"}, {"frequency_cm-1": 241, "symmetry": "Au", "allowed_in": "infrared", "gruneisen_parameter": 1.64, "slope_cm-1_per_GPa": 3.3, "kinetic_energy_and_motion": "Y 52%, C 48%"}, {"frequency_cm-1": 245, "symmetry": "Bg", "allowed_in": "Raman", "gruneisen_parameter": 1.47, "slope_cm-1_per_GPa": 3.0, "kinetic_energy_and_motion": "Y 70%, C 30%"}, {"frequency_cm-1": 245, "symmetry": "Ag", "allowed_in": "Raman", "gruneisen_parameter": 2.08, "slope_cm-1_per_GPa": 4.3, "kinetic_energy_and_motion": "C 82%, Y 18%; shifts C₃ groups"}, {"frequency_cm-1": 247, "symmetry": "Au", "allowed_in": "infrared", "gruneisen_parameter": 1.75, "slope_cm-1_per_GPa": 3.6, "kinetic_energy_and_motion": "C 68%, Y 32%; stretches Y–C"}, {"frequency_cm-1": 248, "symmetry": "Bu", "allowed_in": "infrared", "gruneisen_parameter": 2.04, "slope_cm-1_per_GPa": 4.2, "kinetic_energy_and_motion": "C 79%, Y 21%; shifts C₃ groups"}, {"frequency_cm-1": 271, "symmetry": "Bg", "allowed_in": "Raman", "gruneisen_parameter": 1.67, "slope_cm-1_per_GPa": 3.8, "kinetic_energy_and_motion": "C 76%, Y 24%; shifts C₃ groups"}, {"frequency_cm-1": 274, "symmetry": "Bu", "allowed_in": "infrared", "gruneisen_parameter": 1.35, "slope_cm-1_per_GPa": 3.1, "kinetic_energy_and_motion": "C 99%; shifts C₃ groups"}, {"frequency_cm-1": 276, "symmetry": "Ag", "allowed_in": "Raman", "gruneisen_parameter": 1.53, "slope_cm-1_per_GPa": 3.5, "kinetic_energy_and_motion": "C 82%, Y 18%; shifts C₃ groups"}, {"frequency_cm-1": 290, "symmetry": "Ag", "allowed_in": "Raman", "gruneisen_parameter": 1.43, "slope_cm-1_per_GPa": 3.5, "kinetic_energy_and_motion": "C 94%; shifts C₃ groups"}, {"frequency_cm-1": 300, "symmetry": "Au", "allowed_in": "infrared", "gruneisen_parameter": 1.58, "slope_cm-1_per_GPa": 4.0, "kinetic_energy_and_motion": "C 91%; shifts C₃ groups"}, {"frequency_cm-1": 307, "symmetry": "Au", "allowed_in": "infrared", "gruneisen_parameter": 2.23, "slope_cm-1_per_GPa": 5.7, "kinetic_energy_and_motion": "C 91%; stretches Y–C"}, {"frequency_cm-1": 312, "symmetry": "Bu", "allowed_in": "infrared", "gruneisen_parameter": 1.67, "slope_cm-1_per_GPa": 4.3, "kinetic_energy_and_motion": "C 98%; stretches Y–C"}, {"frequency_cm-1": 313, "symmetry": "Bg", "allowed_in": "Raman", "gruneisen_parameter": 1.19, "slope_cm-1_per_GPa": 3.1, "kinetic_energy_and_motion": "C 97%"}, {"frequency_cm-1": 340, "symmetry": "Bu", "allowed_in": "infrared", "gruneisen_parameter": 1.69, "slope_cm-1_per_GPa": 4.8, "kinetic_energy_and_motion": "C 97%; turns C₃ groups"}, {"frequency_cm-1": 349, "symmetry": "Au", "allowed_in": "infrared", "gruneisen_parameter": 1.35, "slope_cm-1_per_GPa": 3.9, "kinetic_energy_and_motion": "C 98%; turns C₃ groups"}, {"frequency_cm-1": 352, "symmetry": "Bg", "allowed_in": "Raman", "gruneisen_parameter": 1.63, "slope_cm-1_per_GPa": 4.8, "kinetic_energy_and_motion": "C 95%; turns C₃ groups"}, {"frequency_cm-1": 353, "symmetry": "Bg", "allowed_in": "Raman", "gruneisen_parameter": 1.22, "slope_cm-1_per_GPa": 3.6, "kinetic_energy_and_motion": "C 92%; shifts C₃ groups"}, {"frequency_cm-1": 376, "symmetry": "Ag", "allowed_in": "Raman", "gruneisen_parameter": 1.47, "slope_cm-1_per_GPa": 4.6, "kinetic_energy_and_motion": "C 100%; turns C₃ groups"}, {"frequency_cm-1": 423, "symmetry": "Au", "allowed_in": "infrared", "gruneisen_parameter": 1.17, "slope_cm-1_per_GPa": 4.1, "kinetic_energy_and_motion": "C 98%; stretches Y–C"}, {"frequency_cm-1": 426, "symmetry": "Bu", "allowed_in": "infrared", "gruneisen_parameter": 1.5, "slope_cm-1_per_GPa": 5.3, "kinetic_energy_and_motion": "C 88%; stretches Y–C"}, {"frequency_cm-1": 428, "symmetry": "Ag", "allowed_in": "Raman", "gruneisen_parameter": 1.47, "slope_cm-1_per_GPa": 5.2, "kinetic_energy_and_motion": "C 88%; stretches Y–C"}, {"frequency_cm-1": 454, "symmetry": "Au", "allowed_in": "infrared", "gruneisen_parameter": 1.26, "slope_cm-1_per_GPa": 4.8, "kinetic_energy_and_motion": "C 100%; stretches Y–C"}, {"frequency_cm-1": 468, "symmetry": "Bg", "allowed_in": "Raman", "gruneisen_parameter": 1.29, "slope_cm-1_per_GPa": 5.0, "kinetic_energy_and_motion": "C 97%; shifts C₃ groups"}, {"frequency_cm-1": 473, "symmetry": "Bu", "allowed_in": "infrared", "gruneisen_parameter": 1.2, "slope_cm-1_per_GPa": 4.7, "kinetic_energy_and_motion": "C 99%; stretches Y–C"}, {"frequency_cm-1": 511, "symmetry": "Au", "allowed_in": "infrared", "gruneisen_parameter": 0.85, "slope_cm-1_per_GPa": 3.6, "kinetic_energy_and_motion": "C 100%; stretches Y–C"}, {"frequency_cm-1": 537, "symmetry": "Bu", "allowed_in": "infrared", "gruneisen_parameter": 0.69, "slope_cm-1_per_GPa": 3.1, "kinetic_energy_and_motion": "C 96%; stretches Y–C"}, {"frequency_cm-1": 602, "symmetry": "Ag", "allowed_in": "Raman", "gruneisen_parameter": 0.21, "slope_cm-1_per_GPa": 1.1, "kinetic_energy_and_motion": "C 100%; turns C₃ groups"}, {"frequency_cm-1": 603, "symmetry": "Bu", "allowed_in": "infrared", "gruneisen_parameter": 0.2, "slope_cm-1_per_GPa": 1.0, "kinetic_energy_and_motion": "C 100%; turns C₃ groups"}, {"frequency_cm-1": 608, "symmetry": "Bg", "allowed_in": "Raman", "gruneisen_parameter": 0.23, "slope_cm-1_per_GPa": 1.2, "kinetic_energy_and_motion": "C 100%; turns C₃ groups"}, {"frequency_cm-1": 609, "symmetry": "Au", "allowed_in": "infrared", "gruneisen_parameter": 0.25, "slope_cm-1_per_GPa": 1.3, "kinetic_energy_and_motion": "C 100%; turns C₃ groups"}, {"frequency_cm-1": 684, "symmetry": "Bg", "allowed_in": "Raman", "gruneisen_parameter": 0.36, "slope_cm-1_per_GPa": 2.1, "kinetic_energy_and_motion": "C 99%; bends C₃ groups"}, {"frequency_cm-1": 684, "symmetry": "Au", "allowed_in": "infrared", "gruneisen_parameter": 0.37, "slope_cm-1_per_GPa": 2.1, "kinetic_energy_and_motion": "C 99%; bends C₃ groups"}, {"frequency_cm-1": 684, "symmetry": "Ag", "allowed_in": "Raman", "gruneisen_parameter": 0.34, "slope_cm-1_per_GPa": 1.9, "kinetic_energy_and_motion": "C 99%; bends C₃ groups"}, {"frequency_cm-1": 685, "symmetry": "Bu", "allowed_in": "infrared", "gruneisen_parameter": 0.36, "slope_cm-1_per_GPa": 2.0, "kinetic_energy_and_motion": "C 99%; bends C₃ groups"}, {"frequency_cm-1": 1195, "symmetry": "Bu", "allowed_in": "infrared", "gruneisen_parameter": 0.33, "slope_cm-1_per_GPa": 3.3, "kinetic_energy_and_motion": "C 100%; stretches C–C symmetrically"}, {"frequency_cm-1": 1197, "symmetry": "Au", "allowed_in": "infrared", "gruneisen_parameter": 0.34, "slope_cm-1_per_GPa": 3.4, "kinetic_energy_and_motion": "C 100%; stretches C–C symmetrically"}, {"frequency_cm-1": 1197, "symmetry": "Bg", "allowed_in": "Raman", "gruneisen_parameter": 0.35, "slope_cm-1_per_GPa": 3.5, "kinetic_energy_and_motion": "C 100%; stretches C–C symmetrically"}, {"frequency_cm-1": 1202, "symmetry": "Ag", "allowed_in": "Raman", "gruneisen_parameter": 0.34, "slope_cm-1_per_GPa": 3.4, "kinetic_energy_and_motion": "C 100%; stretches C–C symmetrically"}, {"frequency_cm-1": 1720, "symmetry": "Bu", "allowed_in": "infrared", "gruneisen_parameter": 0.37, "slope_cm-1_per_GPa": 5.2, "kinetic_energy_and_motion": "C 100%; stretches C–C antisymmetrically"}, {"frequency_cm-1": 1727, "symmetry": "Ag", "allowed_in": "Raman", "gruneisen_parameter": 0.36, "slope_cm-1_per_GPa": 5.3, "kinetic_energy_and_motion": "C 100%; stretches C–C antisymmetrically"}, {"frequency_cm-1": 1733, "symmetry": "Au", "allowed_in": "infrared", "gruneisen_parameter": 0.36, "slope_cm-1_per_GPa": 5.1, "kinetic_energy_and_motion": "C 100%; stretches C–C antisymmetrically"}, {"frequency_cm-1": 1798, "symmetry": "Bg", "allowed_in": "Raman", "gruneisen_parameter": 0.32, "slope_cm-1_per_GPa": 4.9, "kinetic_energy_and_motion": "C 100%; stretches C–C antisymmetrically"}], "bulk_modulus_GPa": 120, "percent_change_of_axes_for_1_percent_of_volume": {"a": 0.39, "b": 0.23, "c": 0.39}}, "ground_state": {"method": "r²SCAN", "program": "dft", "energy_above_hull_meV_per_atom": 0, "magnetic_order": "none"}, "notes_on_the_results": {"notes": ["If it's really a metal, free electrons largely hide the infrared lines.", "A separate calculation of its harmonic spectrum, by frozen waves, found no imaginary mode at its own wavevectors.", "The remaining notes are on the crystal's structure and ground state.", "The ground state's bands, in r²SCAN, touch or overlap only slightly, and that functional can close a real gap."]}, "run_times": {"this_property": ["r²SCAN relaxation in a fixed cell, 7 runs (22 atoms, 288 k-points): from 27 s (3 steps) to 48 s (5 steps) on 16 vCPUs (AMD EPYC), summing to 4.3 min.", "r²SCAN DFPT Γ-point phonons with their ground state, 3 runs (22 atoms, 288 k-points): 48 to 56 min each on 16 vCPUs (AMD EPYC), summing to 2.6 h.", "Together these used 42 vCPU-hours."]}}